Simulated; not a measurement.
{"formula": "Ge4Se3S", "space_group": "P-1", "property": "a dopant's or impurity's charge states, levels and formation energy", "of": {"defect": "W on Ge's site", "site": ["Ge", "2i", 0.2418, 0.616, 0.6208]}, "series": ["Guests on Ge's site in Ge4Se3S (P-1)", "W on Ge's site in different crystals"], "results": {"r²SCAN+rVV10": {"method": {"name": "r²SCAN+rVV10 supercell at one k-point, searched from several starting structures in PBEsol, corrected for its size, and set against HSE06's band edges, with the energies of the states that are stable or nearly so from a larger supercell of 144 atoms at four k-points", "program": "VASP 6.6.1 for the supercells and the alignment of the band edges, and our DFT code for the host's permittivities, gap in HSE06 and competing phases, with our own scripts for the search, the relaxations and the size correction", "known_error": "As it's run here, against 33 measured levels of 4d and 5d metals on a site (21 in Si or Ge), this method was 0.18 eV off on average, or 14% of the gap (35% at worst), and mostly too high, where guessing mid-gap is 26% off. Any that it didn't find in the gap (5) count as at its edge. That passed our mark. The tests of the method as it's run here weren't blind: the calculation, and our rules for which values count, were refined after results on those cases had been seen, though nothing was fitted to them. Formation energies were checked only for 8 interstitial 3d metals in Si, and were 0.43 eV (16%) from measured ones on average, and mostly too low.", "formation_energies": "They are VASP's, all lowered by 0.03 eV, which is our DFT code's difference from it on single points at a charge of 0, each with its own elements. That is because VASP's PAW files here are lighter."}, "values": {"host_band_gap_in_HSE06_eV": 1.46, "stable_charges": [1, 0, -1, -2], "transition_levels": [{"charges": "+1/0", "above_valence_band_eV": 0.61, "below_conduction_band_eV": 0.85}, {"charges": "0/-1", "above_valence_band_eV": 0.84, "below_conduction_band_eV": 0.62}, {"charges": "-1/-2", "above_valence_band_eV": 1.15, "below_conduction_band_eV": 0.31}], "formation_energy_with_fermi_level_at_valence_band_top_eV": {"+4": 3.89, "+3": 3.31, "+2": 3.12, "+1": 2.93, "0": 3.54, "-1": 4.37, "-2": 5.52}, "formation_energy_with_fermi_level_in_mid_gap_eV": 3.54, "growth_for_these_energies": {"favours_the_defect": "most", "chemical_potentials_from_elements_at_0_K_eV": {"W": -1.54, "Ge": 0.0}, "in_equilibrium_with": ["the phases into which the crystal would decompose, in its place", "solid GeS₂ from the Materials Project", "solid WS₂ from the Materials Project"]}, "unpaired_electrons": {"+1": 3, "0": 2, "-1": 1, "-2": 0}, "capture_of_a_carrier": {"check_of_the_relaxation_energy": {"method": "r²SCAN+rVV10 in VASP, on its own structures, corrected for each cell's size", "in_the_first_supercell_at_one_k_point_eV": 0.24, "in_144_atoms_with_four_k_points_eV": 0.22}, "charge_before": -1, "captures": "hole", "zero_phonon_line_eV": 0.84, "relaxation_energy_eV": 0.24, "mean_phonon_energy_meV": 25, "huang_rhys_factor": 9.6, "classical_barrier_to_nonradiative_capture_eV": 0.38, "emission_peak_if_radiative_eV": 0.6, "emission_width_at_300_K_eV": 0.27}}, "bader_charges": {"method": "Bader's partition of r²SCAN+rVV10's density in our DFT code, on VASP's structures and spins, in units of e. They are usually much smaller than formal charges.", "by_the_cell's_charge": {"+1": {"guest": 1.18, "atom_that_it_replaces": 0.74, "nearest_neighbours": [{"element": "Ge", "count": 2, "mean_charge": 0.66, "in_the_perfect_crystal": 0.74}, {"element": "Se", "count": 3, "mean_charge": -0.69, "in_the_perfect_crystal": -0.68}, {"element": "S", "count": 1, "mean_charge": -0.86, "in_the_perfect_crystal": -0.86}]}, "0": {"guest": 1.03, "atom_that_it_replaces": 0.74, "nearest_neighbours": [{"element": "Ge", "count": 2, "mean_charge": 0.61, "in_the_perfect_crystal": 0.74}, {"element": "Se", "count": 3, "mean_charge": -0.7, "in_the_perfect_crystal": -0.68}, {"element": "S", "count": 1, "mean_charge": -0.88, "in_the_perfect_crystal": -0.86}]}, "−1": {"guest": 0.9, "atom_that_it_replaces": 0.74, "nearest_neighbours": [{"element": "Ge", "count": 2, "mean_charge": 0.54, "in_the_perfect_crystal": 0.74}, {"element": "Se", "count": 3, "mean_charge": -0.71, "in_the_perfect_crystal": -0.68}, {"element": "S", "count": 1, "mean_charge": -0.9, "in_the_perfect_crystal": -0.86}]}, "−2": {"guest": 0.79, "atom_that_it_replaces": 0.74, "nearest_neighbours": [{"element": "Ge", "count": 2, "mean_charge": 0.47, "in_the_perfect_crystal": 0.74}, {"element": "Se", "count": 3, "mean_charge": -0.71, "in_the_perfect_crystal": -0.68}, {"element": "S", "count": 1, "mean_charge": -0.9, "in_the_perfect_crystal": -0.86}]}}}, "second_code": {"method": "Our DFT code repeated the stable states in r²SCAN+rVV10 as single points on VASP's structures and spins, with its own PAW files and its own energies of the elements. It then searched each for a lower electronic state, with the spin free and the atoms held. The structures, the band edges, any change in a larger supercell and any hydrogen-like estimate are taken from the first calculation, so those aren't checked.", "levels_above_valence_band": {"(+1/0)": {"VASP_eV": 0.61, "dft_eV": 0.64, "difference_as_percent_of_the_gap": 1.8}, "(0/−1)": {"VASP_eV": 0.84, "dft_eV": 0.86, "difference_as_percent_of_the_gap": 2.0}, "(−1/−2)": {"VASP_eV": 1.15, "dft_eV": 1.18, "difference_as_percent_of_the_gap": 2.5}}, "formation_energy_from_the_elements_in_mid_gap": {"VASP_eV": 2.02, "dft_eV": 1.99, "difference_as_percent": -1.6}, "search_by_charge": {"+1": "It found no state more than 0.05 eV lower.", "0": "It found no state more than 0.05 eV lower.", "−1": "It found no state more than 0.05 eV lower.", "−2": "It found no state more than 0.05 eV lower."}}, "g0w0": {"method": "Our DFT code ran G₀W₀ from r²SCAN, without spin–orbit coupling, on the host's own cell, with a k-mesh of 3×3×2, and on the defect's closed shells, with the supercell's 64 sites and one k-point. A closed shell's quasiparticle gives the level with the atoms held, and our own code corrects that for the cell's size, taking its charge as a point. VASP's energy of the relaxation that follows is added where an electron leaves, and subtracted where one arrives. A level that takes several electrons at once is the mean of its steps. These levels weren't converged in the cell's size or checked against measurements, and a d or f level can depend strongly on the functional from which G₀W₀ starts.", "host's_gap_eV": 1.6, "levels": {"(−1/−2)": {"r²SCAN+rVV10's_level_as_percent_of_HSE06's_gap": 79, "G₀W₀'s_level_above_its_valence_band_eV": 1.25, "as_percent_of_its_gap": 78, "steps": [{"from_charge": -2, "to_charge": -1, "G₀W₀'s_level_with_the_atoms_held_eV": 1.09, "r²SCAN+rVV10's_relaxation_energy_eV": 0.16}]}}}}, "HSE06": {"method": {"name": "HSE06 supercell at one k-point, with the atoms relaxed from where r²SCAN+rVV10 left them after a search in PBEsol, and corrected for its size, with r²SCAN+rVV10's changes of energy in a larger supercell of 144 atoms at four k-points", "program": "Our DFT code, after the semilocal runs in VASP 6.6.1, with our own scripts for the search, the relaxations and the size correction", "known_error": "As it's run here, against 33 measured levels of 4d and 5d metals on a site (21 in Si or Ge), this method was 0.12 eV off on average, or 10% of the gap (32% at worst), and mostly too high, where guessing mid-gap is 26% off. Any that it didn't find in the gap (6) count as at its edge. That passed our mark. The tests of the method as it's run here weren't blind: the calculation, and our rules for which values count, were refined after results on those cases had been seen, though nothing was fitted to them."}, "values": {"host_band_gap_eV": 1.46, "stable_charges": [1, 0, -1, -2], "transition_levels": [{"charges": "+1/0", "above_valence_band_eV": 0.73, "below_conduction_band_eV": 0.73}, {"charges": "0/-1", "above_valence_band_eV": 0.99, "below_conduction_band_eV": 0.48}, {"charges": "-1/-2", "above_valence_band_eV": 1.28, "below_conduction_band_eV": 0.18}], "capture_of_a_carrier": {"check_of_the_relaxation_energy": {"method": "r²SCAN+rVV10 in VASP, on its own structures, corrected for each cell's size", "in_the_first_supercell_at_one_k_point_eV": 0.29, "in_144_atoms_with_four_k_points_eV": 0.28}, "charge_before": 0, "captures": "hole", "zero_phonon_line_eV": 0.73, "relaxation_energy_eV": 0.29, "mean_phonon_energy_meV": 24, "huang_rhys_factor": 12.2, "classical_barrier_to_nonradiative_capture_eV": 0.16, "emission_peak_if_radiative_eV": 0.44, "emission_width_at_300_K_eV": 0.3}}}, "DD-RSH-CAM": {"method": {"name": "DD-RSH-CAM supercell at one k-point, with the atoms relaxed from where r²SCAN+rVV10 left them after a search in PBEsol, and corrected for its size, with r²SCAN+rVV10's changes of energy in a larger supercell of 144 atoms at four k-points", "program": "Our DFT code, after the semilocal runs in VASP 6.6.1, with our own scripts for the search, the relaxations and the size correction", "known_error": "As it's run here, against 31 measured levels of 4d and 5d metals on a site (21 in Si or Ge), this method was 0.17 eV off on average, or 13% of the gap (32% at worst), and mostly too high, where guessing mid-gap is 25% off. Any that it didn't find in the gap (6) count as at its edge. That passed our mark. It gave no value for 2 more. The tests of the method as it's run here weren't blind: the calculation, and our rules for which values count, were refined after results on those cases had been seen, though nothing was fitted to them."}, "values": {"host_band_gap_eV": 1.41, "stable_charges": [1, 0, -1, -2], "transition_levels": [{"charges": "+1/0", "above_valence_band_eV": 0.74, "below_conduction_band_eV": 0.68}, {"charges": "0/-1", "above_valence_band_eV": 0.99, "below_conduction_band_eV": 0.42}, {"charges": "-1/-2", "above_valence_band_eV": 1.27, "below_conduction_band_eV": 0.14}], "capture_of_a_carrier": {"check_of_the_relaxation_energy": {"method": "r²SCAN+rVV10 in VASP, on its own structures, corrected for each cell's size", "in_the_first_supercell_at_one_k_point_eV": 0.29, "in_144_atoms_with_four_k_points_eV": 0.28}, "charge_before": 0, "captures": "hole", "zero_phonon_line_eV": 0.74, "relaxation_energy_eV": 0.28, "mean_phonon_energy_meV": 24, "huang_rhys_factor": 11.7, "classical_barrier_to_nonradiative_capture_eV": 0.19, "emission_peak_if_radiative_eV": 0.46, "emission_width_at_300_K_eV": 0.29}}}}, "agreement": "The functionals r²SCAN+rVV10, HSE06 and DD-RSH-CAM agree that this defect can turn positive (a donor level) or negative (an acceptor level), and that it is stable at a charge of +1, 0, −1 and −2. A level counts here however deep it is, and needn't dope the crystal. Of the levels that can be compared, (0/−1) differs most: r²SCAN+rVV10, HSE06 and DD-RSH-CAM put it 58%, 68% and 70% of the way up their gaps, and differ by 12% of the gap. These results aren't independent: the hybrids start from r²SCAN+rVV10's structures and spins, or from each other's, and try no other charge, and r²SCAN+rVV10 takes HSE06's band edges.", "formation_energy_from_the_elements_in_mid_gap": {"about": "The guest comes from its element at 0 K, and any atom that it replaces returns to its own, so no compound limits their chemical potentials. The Fermi level is in the middle of HSE06's gap, and each method has its own lowest charge there. The elements have r²SCAN's structures and magnetic orders in each method, but for weak moments and moves worth under 0.05 eV, and any change that r²SCAN found in a larger supercell is added in each. Unless it's noted otherwise, the r²SCAN and rev-vdW-DF2 values are VASP's, shifted by our DFT code's difference from it on single points in r²SCAN. The HSE06 value comes from the same code and supercells as its levels, with no dispersion forces. The rev-vdW-DF2 value comes from single points in VASP on r²SCAN's structures and spins, at each charge within 0.5 eV of the lowest in r²SCAN. HSE06's and rev-vdW-DF2's formation energies haven't been checked against measurements. The charge in mid-gap is 0 in r²SCAN+rVV10, +1 in HSE06, 0 in rev-vdW-DF2. HSE06's value rests on elemental W, and a hybrid is poorly suited to a metal with partly filled d bands.", "r²SCAN+rVV10": {"program": "VASP, shifted towards our DFT code", "charge": 0, "energy_eV": 1.99}, "HSE06": {"program": "our DFT code", "charge": 1, "energy_eV": 1.89, "by_charge_with_fermi_level_at_valence_band_top_eV": {"+1": 1.16, "0": 1.89, "−1": 2.88, "−2": 4.16}}, "rev-vdW-DF2": {"program": "VASP, shifted towards our DFT code", "charge": 0, "energy_eV": 2.45}, "agreement": {"on_the_sign": "they agree", "spread_eV": 0.56, "spread_as_percent_of_the_mean_size": 27}}, "explaining_quantities": {"about": "These are for the first supercell, and the charges that came out stable, except those whose energy is only an estimate. Each functional relaxes from the last one's structure, and stops once it's predicted to gain under 8 meV more (16 in r²SCAN, after its first step), so distances may be a few hundredths of an Å off its own minimum, or still the last one's. One k-point can split bonds that should be equal, by as much as 6% for a soft centre in a narrow gap, and so a splitting of that size doesn't show a real distortion. A guest's move off its site may be false too. Orbitals are Kohn–Sham ones at the supercell's one k-point, which misses the band edges, and count from that functional's own valence-band top with no correction for the cell's charge, so they aren't transition levels. The nearest atoms needn't all be bonded.", "host_band_edges_on_r²SCAN+rVV10's_structure_with_the_mean_potentials_aligned": {"r²SCAN+rVV10": {"valence_band_top_eV": 0.0, "conduction_band_bottom_eV": 1.1}, "HSE06": {"valence_band_top_eV": -0.16, "conduction_band_bottom_eV": 1.3}}, "host_static_permittivity_in_r²SCAN_principal_values": [17.0, 17.6, 21.9], "r²SCAN+rVV10": {"moments_and_shares": "within VASP's atomic spheres", "nearest_atoms_of_the_replaced_atom_Å": {"S": [2.44], "Se": [2.57, 2.59]}, "by_charge": {"+1": {"nearest_atoms_Å": {"S": [2.43], "Se": [2.56, 2.59, 2.66], "Ge": [2.81, 2.84]}, "guest_off_its_site_Å": 0.83, "largest_move_of_a_host_atom_Å": 0.77, "the_cell's_moment_μB": 3, "moment_on_the_guest_μB": 2.19, "highest_filled_orbital": {"eV": -0.09, "percent_on_the_guest": 18}, "lowest_empty_orbital": {"eV": 0.79, "percent_on_the_guest": 48}}, "0": {"nearest_atoms_Å": {"S": [2.45], "Se": [2.57, 2.57, 2.67], "Ge": [2.65, 2.69]}, "guest_off_its_site_Å": 0.86, "largest_move_of_a_host_atom_Å": 0.78, "the_cell's_moment_μB": 2, "moment_on_the_guest_μB": 1.61, "highest_filled_orbital": {"eV": 0.3, "percent_on_the_guest": 45}, "lowest_empty_orbital": {"eV": 0.85, "percent_on_the_guest": 51}}, "-1": {"nearest_atoms_Å": {"S": [2.46], "Ge": [2.49, 2.59], "Se": [2.53, 2.6, 2.69]}, "guest_off_its_site_Å": 0.9, "largest_move_of_a_host_atom_Å": 0.81, "the_cell's_moment_μB": 1, "moment_on_the_guest_μB": 0.87, "highest_filled_orbital": {"eV": 0.39, "percent_on_the_guest": 53}, "lowest_empty_orbital": {"eV": 1.02, "percent_on_the_guest": 54}}, "-2": {"nearest_atoms_Å": {"Ge": [2.47, 2.48], "S": [2.48], "Se": [2.52, 2.57, 2.63]}, "guest_off_its_site_Å": 0.85, "largest_move_of_a_host_atom_Å": 0.83, "the_cell's_moment_μB": 0, "highest_filled_orbital": {"eV": 0.54, "percent_on_the_guest": 62}, "lowest_empty_orbital": {"eV": 1.26, "percent_on_the_guest": 14}}}}, "HSE06": {"moments_and_shares": "Hirshfeld's and Voronoi's, in our DFT code", "nearest_atoms_of_the_replaced_atom_Å": {"S": [2.43], "Se": [2.57, 2.57]}, "by_charge": {"+1": {"nearest_atoms_Å": {"S": [2.43], "Se": [2.55, 2.6, 2.64], "Ge": [2.82, 2.85]}, "guest_off_its_site_Å": 0.8, "largest_move_of_a_host_atom_Å": 0.74, "the_cell's_moment_μB": 3, "moment_on_the_guest_μB": 2.23, "highest_filled_orbital": {"eV": -0.11, "percent_on_the_guest": 9}, "lowest_empty_orbital": {"eV": 1.26, "percent_on_the_guest": 28}}, "0": {"nearest_atoms_Å": {"S": [2.45], "Se": [2.57, 2.58, 2.66], "Ge": [2.66, 2.69]}, "guest_off_its_site_Å": 0.86, "largest_move_of_a_host_atom_Å": 0.79, "the_cell's_moment_μB": 2, "moment_on_the_guest_μB": 1.62, "highest_filled_orbital": {"eV": 0.38, "percent_on_the_guest": 32}, "lowest_empty_orbital": {"eV": 1.37, "percent_on_the_guest": 27}}, "-1": {"nearest_atoms_Å": {"S": [2.45], "Ge": [2.51, 2.59], "Se": [2.54, 2.58, 2.66]}, "guest_off_its_site_Å": 0.89, "largest_move_of_a_host_atom_Å": 0.83, "the_cell's_moment_μB": 1, "moment_on_the_guest_μB": 0.88, "highest_filled_orbital": {"eV": 0.44, "percent_on_the_guest": 37}, "lowest_empty_orbital": {"eV": 1.52, "percent_on_the_guest": 27}}, "-2": {"nearest_atoms_Å": {"S": [2.46], "Ge": [2.47, 2.49], "Se": [2.53, 2.56, 2.6]}, "guest_off_its_site_Å": 0.85, "largest_move_of_a_host_atom_Å": 0.85, "the_cell's_moment_μB": 0, "highest_filled_orbital": {"eV": 0.56, "percent_on_the_guest": 43}, "lowest_empty_orbital": {"eV": 1.65, "percent_on_the_guest": 6}}}}, "DD-RSH-CAM": {"moments_and_shares": "Hirshfeld's and Voronoi's, in our DFT code", "nearest_atoms_of_the_replaced_atom_Å": {"S": [2.43], "Se": [2.58, 2.58]}, "by_charge": {"+1": {"nearest_atoms_Å": {"S": [2.42], "Se": [2.55, 2.6, 2.65], "Ge": [2.84, 2.87]}, "guest_off_its_site_Å": 0.79, "largest_move_of_a_host_atom_Å": 0.73, "the_cell's_moment_μB": 3, "moment_on_the_guest_μB": 2.26, "highest_filled_orbital": {"eV": -0.11, "percent_on_the_guest": 6}, "lowest_empty_orbital": {"eV": 1.25, "percent_on_the_guest": 26}}, "0": {"nearest_atoms_Å": {"S": [2.44], "Se": [2.57, 2.58, 2.66], "Ge": [2.68, 2.71]}, "guest_off_its_site_Å": 0.84, "largest_move_of_a_host_atom_Å": 0.78, "the_cell's_moment_μB": 2, "moment_on_the_guest_μB": 1.68, "highest_filled_orbital": {"eV": 0.4, "percent_on_the_guest": 30}, "lowest_empty_orbital": {"eV": 1.34, "percent_on_the_guest": 26}}, "-1": {"nearest_atoms_Å": {"S": [2.45], "Ge": [2.53, 2.61], "Se": [2.55, 2.57, 2.66]}, "guest_off_its_site_Å": 0.88, "largest_move_of_a_host_atom_Å": 0.82, "the_cell's_moment_μB": 1, "moment_on_the_guest_μB": 0.94, "highest_filled_orbital": {"eV": 0.46, "percent_on_the_guest": 36}, "lowest_empty_orbital": {"eV": 1.49, "percent_on_the_guest": 26}}, "-2": {"nearest_atoms_Å": {"S": [2.46], "Ge": [2.49, 2.52], "Se": [2.53, 2.55, 2.6]}, "guest_off_its_site_Å": 0.84, "largest_move_of_a_host_atom_Å": 0.84, "the_cell's_moment_μB": 0, "highest_filled_orbital": {"eV": 0.52, "percent_on_the_guest": 43}, "lowest_empty_orbital": {"eV": 1.62, "percent_on_the_guest": 5}}}}}, "structure": {"host": {"relaxed_in": "r²SCAN+rVV10", "relaxed_by": "our DFT code", "cell": {"a": 5.879, "b": 5.879, "c": 11.485, "alpha": 101.76, "beta": 102.22, "gamma": 100.71}, "sites": [["Ge", "2i", 0.1277, 0.246, 0.1248], ["Ge", "2i", 0.2418, 0.616, 0.6208], ["Ge", "2i", 0.2437, 0.8702, 0.3798], ["Ge", "2i", 0.3627, 0.2547, 0.8678], ["Se", "2i", 0.2075, 0.697, 0.1512], ["Se", "2i", 0.2975, 0.8064, 0.8498], ["Se", "2i", 0.3033, 0.2989, 0.3545], ["S", "2i", 0.1889, 0.2112, 0.6502]], "starting_structure": "an ordered model of a disordered alloy, made by putting other elements into a structure from the Materials Project or the Crystallography Open Database and relaxing it with the learned potential PET-OMat"}, "defect_in_r²SCAN+rVV10": {"supercell_vectors_Å": [[-11.759, 0.017, -0.021], [3.539, -2.952, -10.849], [-3.71, -11.548, 0.007]], "the_16_nearest_atoms_from_the_guest_by_charge_Å": {"+1": [["S", -0.16, -2.26, 0.88], ["Se", 2.33, 0.64, 0.87], ["Se", 1.23, -0.96, -2.06], ["Se", -0.62, 0.63, 2.5], ["Ge", -2.18, -0.27, -1.75], ["Ge", -0.11, 2.25, -1.72], ["Ge", -2.59, -2.66, 0.7], ["S", -2.41, 2.04, -2.21], ["Se", -3.71, 0.69, 1.02], ["Ge", 2.26, 3.23, 0.73], ["S", -1.36, 3.66, 1.05], ["Ge", 3.76, -0.41, -1.72], ["Ge", 0.24, -2.48, 3.32], ["Ge", 1.22, -3.55, -1.78], ["Ge", 2.59, 0.33, 3.44], ["Ge", 3.36, -2.61, 0.76]], "0": [["S", -0.15, -2.27, 0.91], ["Se", 1.24, -0.98, -2.02], ["Se", 2.33, 0.61, 0.92], ["Ge", -2.09, -0.23, -1.6], ["Se", -0.65, 0.63, 2.52], ["Ge", -0.15, 2.15, -1.61], ["Ge", -2.51, -2.65, 0.65], ["S", -2.46, 2.09, -2.14], ["Ge", 2.25, 3.13, 0.71], ["Se", -3.74, 0.72, 1.04], ["S", -1.41, 3.66, 1.07], ["Ge", 1.22, -3.57, -1.77], ["Ge", 0.22, -2.49, 3.34], ["Ge", 3.79, -0.44, -1.74], ["Ge", 3.29, -2.59, 0.82], ["Ge", 2.56, 0.32, 3.47]], "-1": [["S", -0.17, -2.28, 0.91], ["Ge", -2.0, -0.16, -1.48], ["Se", 1.27, -0.97, -1.96], ["Ge", -0.21, 2.09, -1.53], ["Se", 2.33, 0.62, 0.97], ["Se", -0.67, 0.63, 2.52], ["Ge", -2.54, -2.62, 0.68], ["S", -2.5, 2.12, -2.12], ["Ge", 2.22, 3.14, 0.75], ["Se", -3.81, 0.75, 1.09], ["S", -1.43, 3.68, 1.11], ["Ge", 1.21, -3.55, -1.74], ["Ge", 0.18, -2.47, 3.34], ["Ge", 3.82, -0.45, -1.71], ["Ge", 3.27, -2.55, 0.86], ["Ge", 2.52, 0.35, 3.54]], "-2": [["Ge", -0.2, 1.98, -1.46], ["S", -0.17, -2.32, 0.85], ["Ge", -1.98, -0.18, -1.49], ["Se", 1.25, -1.03, -1.93], ["Se", 2.33, 0.6, 0.91], ["Se", -0.7, 0.61, 2.46], ["Ge", -2.54, -2.61, 0.61], ["Ge", 2.19, 3.12, 0.67], ["S", -2.5, 2.09, -2.14], ["Se", -3.83, 0.75, 1.05], ["Ge", 0.12, -2.48, 3.29], ["S", -1.47, 3.7, 1.09], ["Ge", 1.2, -3.6, -1.77], ["Ge", 3.22, -2.55, 0.83], ["Ge", 3.82, -0.51, -1.79], ["Ge", 2.49, 0.38, 3.48]]}}}, "notes": {"on all the methods": ["Charges from +4 to −2 were calculated, in a supercell of 64 atoms whose images lie 11.8 Å apart. There, at one mean-value k-point, away from Γ, VASP relaxed 175 defect structures with PBEsol, and then, with r²SCAN+rVV10, the best at each charge that the defect held. A relaxation stops, often at its first step in the second functional, once it is predicted to gain under 4 meV more in the first or 8 meV in the second (16 after its first step), and that gain is counted. One that runs out of steps may have up to 50 meV left. The size correction (after Kumagai and Oba) uses a static permittivity of 17 to 22 by axis. Of the structures in PBEsol, 60 began from random distortions on the reported site, at charges of +2, +1, 0, −1 and −2. Where PBEsol left other forms near the best there, the lowest few were relaxed in r²SCAN+rVV10 too. Last, five in PBEsol began from the best structure of a nearby charge, which led to a lower state at a charge of +3. That stage, with its finds carried to nearby charges, lowered the first supercell's own state by 0.27 eV at +3. Each of three sites of Ge had its own search through the charges. The numbers here are for the site Ge2, on which the defect costs least in r²SCAN+rVV10, to within 0.05 eV, at a charge of 0. Of the four sites that Ge has, only three were calculated.", "The levels on the other sites are only for information, and are from r²SCAN+rVV10's energies in the first supercell, counted from HSE06's valence-band top. On Ge3 it costs 0.19 eV more in mid-gap, and has (+1/0) at 0.65 eV; (0/−1) at 0.79 eV; (−1/−2) at 1.07 eV. On Ge1 it costs 0.34 eV more in mid-gap, and has (+3/+1) at 0.01 eV; (+1/0) at 0.66 eV; (0/−1) at 0.92 eV; (−1/−2) at 1.18 eV.", "Only the nearest neighbours are listed, so longer bonds may be left out.", "An element's sites are numbered in the order in which the structure lists them.", "Every value leaves out spin–orbit coupling, which in r²SCAN+rVV10 hardly changes the host's gap. It is strong in the 5d shell of W, so any level or spin that involves that shell is less sure.", "The host was relaxed with its symmetry kept. On a coarser k-mesh that both codes took, VASP's gap with the supercell's PAW files differs from our DFT code's in HSE06 by −0.006 eV (−0.4%), and in DD-RSH-CAM by +0.026 eV (+1.8%).", "DD-RSH-CAM's share of exact exchange comes from the electronic permittivity in r²SCAN, and wasn't made self-consistent. Fitted to the screening in the random-phase approximation on r²SCAN's bands, its inverse range is 1.24 Å⁻¹.", "The search can still miss a lower structure. In 91 settled defects of a random sample, twelve further random starting structures at each charge that they held lowered the least energy at some Fermi level by over 0.1 eV in 11, in r²SCAN's first supercell. The median of those falls was 0.4 eV (17% of the gap), and the largest 1.9 eV. Counting unstable charges too, 27 of 424 states fell by over 0.1 eV. This record's values include no such further random structures.", "At a charge of +3, the search's last stage replaced its earlier state, for a gain of under 0.5 eV. That earlier state could still be the lower in a larger supercell or a hybrid.", "To scale any error here, 0.1 eV is 6.9% of this crystal's gap in HSE06. The tests and other runs of ours that the methods' notes cite mostly used earlier builds of the programs."], "on r²SCAN+rVV10": ["Aligned by the mean electrostatic potential, HSE06's valence-band top lies 0.16 eV below r²SCAN+rVV10's, and its conduction-band bottom 0.19 eV above r²SCAN+rVV10's, whose gap is 1.10 eV with the supercell's settings. Unless it is said below, a deep level stays put while those edges move, so its depth changes by that edge's shift.", "With r²SCAN+rVV10, VASP also relaxed the states that are stable or nearly so in a larger supercell, of 144 atoms whose images lie 15.6 Å apart, and corrected them likewise. That changed their energies by −0.09 eV at +2, −0.09 eV at +1, −0.13 eV at 0, −0.15 eV at −1 and −0.16 eV at −2. In that cell they and the perfect crystal were last relaxed with four k-points in place of one, which by itself changed their energies by up to 0.07 eV. The results include those changes, while the structures and the relaxation that follows a capture are the first cell's. Any other charge takes the change of the nearest one that was repeated. Counting from the valence-band top, the first cell alone gave (+1/0) at 0.65 eV; (0/−1) at 0.86 eV; (−1/−2) at 1.15 eV. A still larger cell might move the formation energy by up to as much again, either way.", "At a charge of +1, with three unpaired electrons and 84% of the atoms' spin on one W, it has 1 S at 2.43 Å, 3 Se at 2.56 to 2.66 Å and 2 Ge at 2.81 to 2.84 Å, where Ge had 1 S at 2.44 Å and 2 Se at 2.57 Å, and lies 0.8 Å off the site, and one Se atom has moved 0.8 Å towards the defect's site. At a charge of 0, with two unpaired electrons and 82% of the atoms' spin on one W, it has 1 S at 2.45 Å, 3 Se at 2.57 to 2.67 Å and 2 Ge at 2.65 to 2.69 Å, where Ge had 1 S at 2.44 Å and 2 Se at 2.57 Å, and lies 0.9 Å off the site, and one Se atom has moved 0.8 Å towards the defect's site. At a charge of −1, with one unpaired electron and 80% of the atoms' spin on one W, it has 1 S at 2.46 Å, 2 Ge at 2.49 to 2.59 Å and 3 Se at 2.53 to 2.69 Å, where Ge had 1 S at 2.44 Å and 2 Se at 2.57 Å, and lies 0.9 Å off the site, and one Se atom has moved 0.8 Å towards the defect's site. At a charge of −2, it has 2 Ge at 2.48 Å, 1 S at 2.48 Å and 3 Se at 2.52 to 2.63 Å, where Ge had 1 S at 2.44 Å and 2 Se at 2.57 Å, and lies 0.9 Å off the site, and one Se atom has moved 0.8 Å towards the defect's site.", "These energies put the crystal 31 meV per atom above its competing phases of other formulas, so it is taken as level with them, which narrows the chemical potentials' range or fixes them.", "At a charge of −1 the defect can capture a hole from the valence-band top, which frees 0.84 eV. The atoms then move, by 2.5 amu^½ Å in mass-weighted distance, and give 0.24 eV to phonons, so the emission peaks at 0.60 eV. Of that relaxation, 0.05 eV is the correction for the cell's size, mostly for the ions' polarisation beyond it. The motion and its forces are only those within the cell. By the forces that set off that motion, the phonons' mean energy is 25 meV, and so the Huang–Rhys factor is 9.6. That makes the band 0.18 eV wide at half its height in the cold, and 0.27 eV at 300 K. The two states' parabolas cross 0.38 eV up, which is the classical barrier to capture without light. Any error in HSE06's gap passes into these energies. Stiff modes rule the phonons' mean energy, so the Huang–Rhys factor is a lower bound. This isn't the light of a transition within W's own d or f shells, which wasn't calculated. In our tests of an earlier version of this method in GaN, emission peaks were 0.15 to 0.9 eV too low, or 4 to 26% of its gap.", "Where W has a partly filled d or f shell, its levels are less sure, since r²SCAN misplaces such a shell.", "The charge 0 is stable by only 0.11 eV, which is within this method's error, so it may not be stable at all.", "The chemical potentials rest on energies at 0 K in r²SCAN+rVV10, by our DFT code, of the elements, the host and any competing phases, each relaxed within its symmetry and searched for lower magnetic states in small cells. Those phases were picked from lists of known and predicted crystals by earlier calculations and learned potentials' estimates, so one may have been missed. Unmeasured cells that seem to be only the host with a little of the guest weren't counted.", "The formation energy depends only on the difference between the two chemical potentials, and other pairs may give the same."], "on HSE06": ["Our DFT code then relaxed the perfect cell and seven of the defect's structures in HSE06, on the same lattice but without dispersion forces. The perfect cell's atoms moved by up to 0.02 Å, which gained 0.02 eV, and the defect's structures were given the same moves beforehand. The valence-band top and the gap of 1.47 eV are HSE06's by our DFT code for the crystal's own cell, whose atoms were relaxed likewise, but on a k-mesh and with its symmetry kept. That widened the gap by 0.01 eV.", "At each structure's end our DFT code searched for a lower electronic state, with the net spin free. The atoms were held in that search, so it can miss a state that is lower only once they have moved. For the states that count it found none more than 0.03 eV lower.", "With r²SCAN+rVV10, VASP also relaxed the states that are stable or nearly so in a larger supercell, of 144 atoms whose images lie 15.6 Å apart, and corrected them likewise. That changed their energies by −0.09 eV at +2, −0.09 eV at +1, −0.13 eV at 0, −0.15 eV at −1 and −0.16 eV at −2. In that cell they and the perfect crystal were last relaxed with four k-points in place of one, which by itself changed their energies by up to 0.07 eV. HSE06 wasn't run in that cell, and its energies at those charges are given the same changes. Any other charge takes the change of the nearest one that was repeated.", "As the Fermi level rises through the gap, the defect's charge goes from +1 to 0, then −1, then −2. (+1/0) lies 0.73 eV above the valence-band top and 0.73 eV below the conduction-band bottom. (0/−1) lies 0.99 eV above the valence-band top and 0.48 eV below the conduction-band bottom. (−1/−2) lies 1.28 eV above the valence-band top and 0.18 eV below the conduction-band bottom.", "Counting from the valence-band top, the study from r²SCAN+rVV10's energies, in HSE06's gap of 1.46 eV on r²SCAN's structure, has (+1/0) at 0.61 eV; (0/−1) at 0.84 eV; (−1/−2) at 1.15 eV.", "At a charge of +1, with three unpaired electrons and 73% of the atoms' spin on one W, it has 1 S at 2.43 Å, 3 Se at 2.55 to 2.64 Å and 2 Ge at 2.82 to 2.85 Å, where Ge had 1 S at 2.44 Å and 2 Se at 2.56 Å, and lies 0.8 Å off the site, and one Se atom has moved 0.7 Å towards the defect's site. At a charge of 0, with two unpaired electrons and 76% of the atoms' spin on one W, it has 1 S at 2.45 Å, 3 Se at 2.57 to 2.66 Å and 2 Ge at 2.66 to 2.69 Å, where Ge had 1 S at 2.44 Å and 2 Se at 2.56 Å, and lies 0.9 Å off the site, and one Se atom has moved 0.8 Å towards the defect's site. At a charge of −1, with one unpaired electron and 72% of the atoms' spin on one W, it has 1 S at 2.45 Å, 2 Ge at 2.51 to 2.59 Å and 3 Se at 2.54 to 2.66 Å, where Ge had 1 S at 2.44 Å and 2 Se at 2.56 Å, and lies 0.9 Å off the site, and one Se atom has moved 0.8 Å towards the defect's site. At a charge of −2, it has 1 S at 2.46 Å, 2 Ge at 2.48 Å and 3 Se at 2.53 to 2.60 Å, where Ge had 1 S at 2.44 Å and 2 Se at 2.56 Å, and lies 0.9 Å off the site, and one Se atom has moved 0.8 Å towards the defect's site.", "The defect's own relaxation in HSE06 gained 0.03 eV at +4, 0.03 eV at +3, 0.02 eV at +2, 0.03 eV at +1, 0.02 eV at 0, 0.02 eV at −1 and 0.02 eV at −2.", "At a charge of 0 the defect can capture a hole from the valence-band top, which frees 0.73 eV. The atoms then move, by 3.1 amu^½ Å in mass-weighted distance, and give 0.29 eV to phonons, so the emission peaks at 0.44 eV. Of that relaxation, 0.05 eV is the correction for the cell's size, mostly for the ions' polarisation beyond it. The motion and its forces are only those within the cell. By the forces that set off that motion, the phonons' mean energy is 24 meV, and so the Huang–Rhys factor is 12. That makes the band 0.20 eV wide at half its height in the cold, and 0.30 eV at 300 K. The two states' parabolas cross 0.16 eV up, which is the classical barrier to capture without light. Any error in HSE06's gap passes into these energies. Stiff modes rule the phonons' mean energy, so the Huang–Rhys factor is a lower bound. This isn't the light of a transition within W's own d or f shells, which wasn't calculated. This hybrid's light, as it's calculated here, wasn't checked against measurement.", "Where W has a partly filled d or f shell, its levels are less sure, since its starting structures and spins come from semilocal functionals, and a hybrid too can misplace such a shell. That near the conduction-band bottom, and at so high a charge, (−1/−2) may not lie in the gap at all, given the error of the correction for the cell's size."], "on DD-RSH-CAM": ["Our DFT code then relaxed the perfect cell and seven of the defect's structures in DD-RSH-CAM, on the same lattice but without dispersion forces. The perfect cell's atoms moved by up to 0.02 Å, which gained 0.01 eV, and the defect's structures were given the same moves beforehand. The valence-band top and the gap of 1.41 eV are DD-RSH-CAM's by our DFT code for the crystal's own cell, whose atoms were relaxed likewise, but on a k-mesh and with its symmetry kept. That hardly changed the gap. DD-RSH-CAM's share of exact exchange falls from 100% at short range to 8% at long range, which is the inverse of the crystal's electronic permittivity, and is half way between at 0.4 Å.", "At each structure's end our DFT code searched for a lower electronic state, with the net spin free. The atoms were held in that search, so it can miss a state that is lower only once they have moved. For the states that count it found none more than 0.03 eV lower.", "With r²SCAN+rVV10, VASP also relaxed the states that are stable or nearly so in a larger supercell, of 144 atoms whose images lie 15.6 Å apart, and corrected them likewise. That changed their energies by −0.09 eV at +2, −0.09 eV at +1, −0.13 eV at 0, −0.15 eV at −1 and −0.16 eV at −2. In that cell they and the perfect crystal were last relaxed with four k-points in place of one, which by itself changed their energies by up to 0.07 eV. DD-RSH-CAM wasn't run in that cell, and its energies at those charges are given the same changes. Any other charge takes the change of the nearest one that was repeated.", "As the Fermi level rises through the gap, the defect's charge goes from +1 to 0, then −1, then −2. (+1/0) lies 0.74 eV above the valence-band top and 0.68 eV below the conduction-band bottom. (0/−1) lies 0.99 eV above the valence-band top and 0.42 eV below the conduction-band bottom. (−1/−2) lies 1.27 eV above the valence-band top and 0.14 eV below the conduction-band bottom.", "Counting from the valence-band top, the study from r²SCAN+rVV10's energies, in HSE06's gap of 1.5 eV, has (+1/0) at 0.61 eV; (0/−1) at 0.84 eV; (−1/−2) at 1.15 eV. That puts (+1/0) 0.85 eV, (0/−1) 0.62 eV and (−1/−2) 0.31 eV below HSE06's conduction-band bottom.", "At a charge of +1, with three unpaired electrons and 74% of the atoms' spin on one W, it has 1 S at 2.42 Å, 3 Se at 2.55 to 2.65 Å and 2 Ge at 2.84 to 2.87 Å, where Ge had 1 S at 2.44 Å and 2 Se at 2.57 Å, and lies 0.8 Å off the site, and one Se atom has moved 0.7 Å towards the defect's site. At a charge of 0, with two unpaired electrons and 77% of the atoms' spin on one W, it has 1 S at 2.44 Å, 3 Se at 2.57 to 2.66 Å and 2 Ge at 2.68 to 2.71 Å, where Ge had 1 S at 2.44 Å and 2 Se at 2.57 Å, and lies 0.8 Å off the site, and one Se atom has moved 0.8 Å towards the defect's site. At a charge of −1, with one unpaired electron and 72% of the atoms' spin on one W, it has 1 S at 2.45 Å, 2 Ge at 2.53 to 2.61 Å and 3 Se at 2.55 to 2.66 Å, where Ge had 1 S at 2.44 Å and 2 Se at 2.57 Å, and lies 0.9 Å off the site, and one Se atom has moved 0.8 Å towards the defect's site. At a charge of −2, it has 1 S at 2.46 Å, 2 Ge at 2.51 Å and 3 Se at 2.53 to 2.60 Å, where Ge had 1 S at 2.44 Å and 2 Se at 2.57 Å, and lies 0.8 Å off the site, and one Se atom has moved 0.8 Å towards the defect's site.", "The defect's own relaxation in DD-RSH-CAM gained 0.03 eV at +4, 0.03 eV at +3, 0.02 eV at +2, 0.04 eV at +1, 0.03 eV at 0, 0.03 eV at −1 and 0.03 eV at −2.", "At a charge of 0 the defect can capture a hole from the valence-band top, which frees 0.74 eV. The atoms then move, by 3.1 amu^½ Å in mass-weighted distance, and give 0.28 eV to phonons, so the emission peaks at 0.46 eV. Of that relaxation, 0.05 eV is the correction for the cell's size, mostly for the ions' polarisation beyond it. The motion and its forces are only those within the cell. By the forces that set off that motion, the phonons' mean energy is 24 meV, and so the Huang–Rhys factor is 12. That makes the band 0.19 eV wide at half its height in the cold, and 0.29 eV at 300 K. The two states' parabolas cross 0.19 eV up, which is the classical barrier to capture without light. Any error in DD-RSH-CAM's gap passes into these energies. Stiff modes rule the phonons' mean energy, so the Huang–Rhys factor is a lower bound. This isn't the light of a transition within W's own d or f shells, which wasn't calculated. This hybrid's light, as it's calculated here, wasn't checked against measurement.", "Where W has a partly filled d or f shell, its levels are less sure, since its starting structures and spins come from semilocal functionals, and a hybrid too can misplace such a shell. That near the conduction-band bottom, and at so high a charge, (−1/−2) may not lie in the gap at all, given the error of the correction for the cell's size."]}, "run_times": ["HSE06 single point, with a search for lower states, in our DFT code, 2 runs (64 atoms): 404 to 949 s each on 8 vCPUs (AMD EPYC, Intel Xeon).", "HSE06 relaxation, with a search for lower states, in our DFT code, 8 runs (64 atoms): 195 to 1,223 s each on 8 vCPUs (AMD EPYC, Intel Xeon).", "HSE06 band edges of the host in our DFT code, 2 runs (16 atoms): 47 to 88 s each on 16 vCPUs (Intel Xeon).", "HSE06 relaxation of the host's own cell in our DFT code (16 atoms): 236 s on 8 vCPUs (Intel Xeon).", "DD-RSH-CAM single point, with a search for lower states, in our DFT code, 2 runs (64 atoms): 385 to 412 s each on 8 vCPUs (AMD EPYC).", "DD-RSH-CAM relaxation, with a search for lower states, in our DFT code, 8 runs (64 atoms): 579 to 3,347 s each on 8 vCPUs (AMD EPYC, Intel Xeon).", "DD-RSH-CAM band edges of the host in our DFT code, 2 runs (16 atoms): 44 to 118 s each on 16 vCPUs (Intel Xeon).", "DD-RSH-CAM relaxation of the host's own cell in our DFT code (16 atoms): 495 s on 8 vCPUs (Intel Xeon).", "HSE06 single point of a reference in our DFT code, 2 runs (1 to 2 atoms): 14 to 20 s each on 8 vCPUs (AMD EPYC).", "r²SCAN+rVV10 single point, with a search for lower states, in our DFT code, 5 runs (64 atoms): 117 to 260 s each on 8 vCPUs (AMD EPYC, Intel Xeon).", "r²SCAN+rVV10 single point of a reference in our DFT code, 2 runs (1 to 2 atoms): 3 s each on 8 vCPUs (AMD EPYC).", "G₀W₀ of the host in our DFT code (16 atoms): 109 s on 16 vCPUs (Intel Xeon).", "G₀W₀ of a doped supercell in our DFT code (64 atoms): 93 s on 16 vCPUs (AMD EPYC)."]}